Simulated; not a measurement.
{"film": "amorphous In–Zn oxide (In:Zn = 2:1)", "defect": "one H in an oxygen vacancy", "method": "Plane-wave PAW DFT in VASP 6.6.1, with the potentials In_d, Ga_d_GW, Zn, O and H, at 450 eV, in a periodic amorphous cell of about 72 metal atoms, made self-consistent at the one k-point (¼, ¼, ¼). Each run begins with a rough one in PBEsol, which in a charged cell gives a BRMIX warning, as it starts from neutral atoms. Every run is a single point at a structure that r²SCAN relaxed in our DFT code, in a cell that a learned potential had quenched. A defect's structure is a minimum from a search about one site. It needn't be the lowest there, nor its charge the stable one. The cell has one defect for about 100 O, and a uniform background cancels any charge. Its O are matched to the perfect film's by the least movement, which also names any vacant site, and a distance from the defect is from the nearest of that site and its H. r²SCAN and LAK are meta-GGAs, and HSE06 is a screened hybrid. A shift is a core electron's binding energy, as XPS sees it, less its element's mean in the perfect cell. An initial-state shift has no hole, and is that of the depth of r²SCAN's 1s level, for the metals too. A shift with the hole comes from the cost in total energy of taking an electron from one atom's O 1s, In 3d, Ga 2p or Zn 2p shell and out of the cell, while the valence electrons relax, without spin, and the atoms and the other core electrons are held. That cost less the 1s level's depth is set against its mean over eight O, or two atoms of that metal, drawn at random from the perfect cell, and the difference is added to the initial-state shift. A defect's cell is aligned with the perfect one on the levels of the half of the atoms that lie furthest from the defect. The atoms described are any hydroxyl's O, the nearest metal to any H on metal and, where electrons are trapped, the nearby metal or pair of metals whose spheres gain most s electrons in r²SCAN. Beside an H, those must also match the metals that hold the electrons in our DFT code. If that leaves no O or no metal, the most changed one is added, which is that within 4 Å whose 1s level the defect moves most, up or down. In, Ga and Zn count as bonded to O within 2.65, 2.35 and 2.5 Å, and to H within 2.45, 2.2 and 2.25, and H to O within 1.3.", "film's_making": "The film is modelled by 8 cubic, periodic and stoichiometric cells of 168 atoms, with no surface and no hydrogen of their own. A learned potential cooled each from a melt, at 30 K/ps from 1,900 to 700 K, at no pressure. Most compositions were cooled more slowly, but those like this one then tend to crystallise. r²SCAN relaxed the cells to zero pressure, though a cube keeps a shear stress of about 1 GPa, and aged them: it put a vacancy (neutral, and +2) or a proton at each O, or a hydride beside each metal atom, relaxed, undid that and relaxed again, and kept any form that was over 0.04 eV lower with no O–O or metal–metal bond. A wider search can still find lower ones. A sputtered or ALD film isn't made so, and its structure may differ.", "known_errors": "An initial-state shift can have the wrong sign beside a defect: in our first 450 or so defects, r²SCAN's hole added 0.4 to 1.0 eV at a hydroxyl, and took 0.3 to 1.0 eV from a metal with trapped electrons, 0.2 ± 0.1 from a hydride's metal and 0.1 ± 0.2 from an O beside a vacancy. Beside a charged defect that was alone, with no free carriers, the shifts would be roughly 0.2 eV higher for each positive charge and lower for each negative one, which can be 100% of them, and that isn't added. The few drawn atoms leave the zero of the shifts with a hole unsure by about 0.04 eV, or 8% of a shift of 0.5 eV. In five defects' cells, a cutoff of 600 eV or four k-points moved r²SCAN's shifts by at most 0.01 eV, or 2% of their mean size. Between gases, such shifts were within about 5% of those of PySCF with all electrons, though each metal had only two or three gases. No larger cell was tried, and no second code has repeated a film.", "lab_check": "Against hydroxyls' measured O 1s shifts in eight crystalline hydroxides and oxyhydroxides, r²SCAN's were 14% (0.16 eV) off on average, mostly too small, which passes our bar of 25%. LAK's and HSE06's were 12% off. In amorphous InGaZnO₄, ZnGa₂O₄ and ZnAl₂O₄, seven separations of O 1s from a metal's line, less the same in that metal's own oxide, were 92% (0.23 eV) off in r²SCAN, which misses that bar, though the sources themselves scatter by 0.1 to 0.3 eV. The shifts of metal–metal bonds in GaSe and InSe had the right sign and were 33% too small, but are too few for a test. No shift at a vacancy or a hydride was checked.", "series": "XPS shifts: single H atoms in oxygen vacancies in amorphous In–Zn oxide (In:Zn = 2:1)", "cell": {"name": "cell 7, site 121", "atoms_with_no_defect": "In48 Zn24 O96", "side_Å": 13.01, "film's_density_g/cm³": 6.48}, "charge": "−1", "hydrogen_is": "H on metal", "metals_about_the_vacant_site_in_the_perfect_film": "In2Zn", "atoms_within_4_Å_of_the_defect_or_described_below,_by_their_numbers_in_this_cell,_xyz_in_Å": "the vacant site: -1.23 1.30 -0.51; H 167: 0.00 0.00 0.00; In 34: -0.26 2.32 -0.50; Zn 56: -0.39 -1.64 -0.24; Zn 54: 1.18 0.12 1.28; In 33: -3.03 2.16 -0.43; O 152: 0.53 2.10 1.69; O 123: 0.38 2.37 -2.51; O 113: 2.81 0.17 0.09; O 155: 0.30 -1.42 2.47; O 109: -2.38 -1.27 -1.17; O 149: 0.18 -1.95 -2.24; O 127: 1.38 -2.73 0.04; O 94: -2.66 3.07 1.68; In 24: 2.80 -1.67 -1.04; O 85: -2.49 0.82 -3.69; O 114: 0.76 4.14 -0.30; O 142: -1.49 -3.09 0.69; O 138: -4.47 1.43 -1.84; O 151: -4.45 1.21 0.91; In 25: -1.04 2.34 -4.06; O 117: 2.63 0.03 2.70; In 19: -3.86 -0.58 -2.52; In 4: -1.08 2.80 3.03; O 166: -3.90 4.17 -0.43; Zn 68: -0.73 -0.40 3.83; O 74: 2.74 -0.54 -2.79; Zn 55: -3.60 0.40 2.53", "about_this_form": ["Its H is bonded as at charge +1, and metals nearby trap the two further electrons. Except in Ga-rich films with no In, such forms nearly always lie over their site's form at +1 in HSE06, even with the Fermi level at the conduction edge.", "The film doesn't go back once this defect is undone, so its changes include a lasting rearrangement."], "atoms": [{"line": "O 1s of atom 142", "is": "the most changed O within 4 Å", "neighbours_(and_how_many_O_each_metal_has)": "Zn at 2.05 Å (4 O), In at 2.09 Å (5 O), In at 2.22 Å (6 O), In at 2.22 Å (6 O)", "from_the_defect_Å": 3.5, "in_the_perfect_film": "In at 2.02 Å (5 O), In at 2.10 Å (6 O), In at 2.13 Å (6 O)", "moved_from_there_Å": 0.32, "initial-state_shift_in_r²SCAN_eV": 0.08, "of_which_the_change_from_the_perfect_film_eV": 0.6, "shift_with_the_hole_eV": {"r²SCAN": 0.09, "LAK": 0.08, "HSE06": 0.08}}, {"line": "Zn 2p of atom 56", "is": "the nearest metal to an H on metal", "neighbours": "O at 2.05, 2.10, 2.10 and 2.23 Å; H at 1.70 Å; nearest metal Zn at 2.80 Å", "from_the_defect_Å": 1.7, "in_the_perfect_film": "O at 1.90, 1.94, 1.97 and 2.09 Å; nearest metal Zn at 2.86 Å", "moved_from_there_Å": 2.18, "initial-state_shift_in_r²SCAN_eV": 0.45, "of_which_the_change_from_the_perfect_film_eV": 0.4, "shift_with_the_hole_eV": {"r²SCAN": 0.24, "LAK": 0.25, "HSE06": 0.23}}, {"line": "In 3d of atom 34", "is": "a metal with a share of the trapped electrons", "neighbours": "O at 2.10, 2.10 and 2.34 Å; H at 2.39 Å; nearest metal In at 2.78 Å", "from_the_defect_Å": 1.41, "in_the_perfect_film": "O at 2.08, 2.08, 2.17, 2.18 and 2.29 Å; nearest metal In at 3.17 Å", "moved_from_there_Å": 0.89, "s_electrons_gained_in_r²SCAN": 0.14, "initial-state_shift_in_r²SCAN_eV": 0.65, "of_which_the_change_from_the_perfect_film_eV": 0.71, "shift_with_the_hole_eV": {"r²SCAN": 0.12, "LAK": 0.09, "HSE06": 0.16}}, {"line": "In 3d of atom 33", "is": "a metal with a share of the trapped electrons", "neighbours": "O at 2.15, 2.17, 2.19 and 2.33 Å; nearest metal In at 2.78 Å", "from_the_defect_Å": 1.99, "in_the_perfect_film": "O at 2.05, 2.11, 2.14, 2.15 and 2.23 Å; nearest metal Zn at 3.13 Å", "moved_from_there_Å": 0.17, "s_electrons_gained_in_r²SCAN": 0.12, "initial-state_shift_in_r²SCAN_eV": 0.36, "of_which_the_change_from_the_perfect_film_eV": 0.32, "shift_with_the_hole_eV": {"r²SCAN": -0.11, "LAK": -0.14, "HSE06": -0.1}}], "other_atoms_within_4_Å": {"columns": "the atom (and its neighbours), its distance from the defect in Å, its initial-state shift in r²SCAN, and the change in that from the perfect film, in eV", "rows": ["Zn 54 (4 O and 1 H, was 4 O) 1.74 0.37 0.26", "O 152 (In3Zn, was In4) 2.74 0.14 0.40", "O 123 (In3) 2.78 -0.20 0.20", "O 113 (In2Zn2, was InZn2) 2.82 -0.30 -0.04", "O 155 (In2Zn2) 2.86 -0.25 -0.09", "O 109 (In2Zn2) 2.89 -0.35 -0.16", "O 149 (InZn3) 2.98 -0.22 -0.17", "O 127 (In2Zn2) 3.06 -0.33 -0.18", "O 94 (In3Zn) 3.16 -0.05 -0.20", "In 24 (5 O) 3.43 0.19 -0.12", "O 85 (In4, was In3Zn) 3.45 -0.17 -0.02", "O 114 (In3, was In4) 3.48 -0.10 -0.58", "O 138 (In4) 3.50 0.10 -0.24", "O 151 (In2Zn2) 3.52 0.04 0.10", "In 25 (6 O) 3.71 0.41 0.12", "O 117 (In3Zn) 3.77 0.16 -0.01", "In 19 (6 O) 3.80 0.03 -0.20", "In 4 (6 O) 3.85 -0.18 0.16", "O 166 (In4) 3.92 0.14 0.02", "Zn 68 (4 O) 3.92 -0.08 -0.06", "O 74 (In3) 3.95 0.14 0.13", "Zn 55 (4 O) 3.96 0.22 0.14"]}, "initial-state_shifts_in_r²SCAN_of_the_cell's_95_O": {"mean_change_from_the_perfect_film_of_the_16_within_4_Å_eV": -0.01, "greatest_eV": {"here": 0.77, "at_the_same_sites_in_the_perfect_film": 0.89}, "number_over_+0.8_eV": {"here": 0, "at_the_same_sites_in_the_perfect_film": 1}}, "rough_addition_to_the_shifts_beside_the_defect_if_it_were_alone,_with_no_background_or_free_carriers,_as_a_point_charge_in_the_film's_calculated_static_permittivity_eV": -0.18, "mean_seconds_for_one_hole_on_16_vCPUs,_with_the_last_two_starting_from_r²SCAN's_orbitals": {"the start in PBEsol": 249, "r²SCAN": 682, "LAK": 626, "HSE06": 2293}, "run_times": ["r²SCAN ground state, with core levels and field gradients, in VASP, 2 runs (168 atoms): 638 to 639 s each on 16 vCPUs (AMD EPYC, Intel Xeon).", "single points with a core hole in r²SCAN, then LAK, then HSE06, in VASP, 4 runs (168 atoms): 2,398 to 6,519 s each on 16 vCPUs (AMD EPYC, Intel Xeon).", "LAK ground state, with core levels and field gradients, in VASP (168 atoms): 998 s on 16 vCPUs (AMD EPYC).", "HSE06 ground state, with core levels and field gradients, in VASP (168 atoms): 2,684 s on 16 vCPUs (AMD EPYC)."]}